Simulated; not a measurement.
{"formula": "ThCu2Sn2", "space_group": "P4/nmm", "property": "orbital make-up of the electronic states", "method": {"name": "r²SCAN, with Löwdin's projections of the states", "program": "our DFT code", "known_error": "In our tests on 61 crystals, our DFT code and VASP agreed within 0.05 eV on a centre and 1 point on a share nine times in ten, but another choice of orbitals often changes a share by 10 to 60% of itself, and typically moves a centre by 0.1 eV, or by 0.3 for an early metal's d and 0.7 for a metal's p."}, "notes": ["Our DFT code projects the states on free atoms' orbitals, made orthogonal by Löwdin's method, and our own script averages over energy, so counts and shares are approximate.", "A shell's centre is the mean energy of the middle 80% of its filled states, over all its element's atoms, and its marks are the means around their 10% and 90% points. Its count includes its share of the bonds, so a formally empty shell has one too.", "Energies are from the Fermi level, and states are counted down to −12 eV, or −17 for Th 6d, Sn 5s and Sn 5p. A shell may have gaps between its marks, so its centre is a mean and needn't be a level. Weight in a distant band can pull a mark far out, and the centre too.", "Densities of states are of both spins, and are converged to about 5%, except beside narrow peaks and in dips. Those at the Fermi level are averaged over about 0.1 eV, so beside a steep edge they take in its tail.", "The rest of the states lies in shells that aren't named, such as most elements' outer s, or in no orbital, as between the atoms. Most metals' empty p shells aren't projected on, so their neighbours' counts and shares take in part of that weight.", "The d shell of Th is wide enough to take in part of the neighbours' states, so its weight in the filled states and at the Fermi level can be too high.", "The f shell of Th is empty in the free atom, so its count is mixed in from other states, and its weight in the filled states and at the Fermi level depends much on the projection.", "These states are calculated without spin–orbit coupling, which would split Sn 5p, Th 5f and Th 6d.", "The remaining notes are on the crystal's structure and ground state.", "r²SCAN puts grey tin, the reference for Sn, about 0.1 eV per atom too far below white tin, the metal (against the real difference in Mehl et al., arXiv:2010.07168). So a metal's formation energy can be about 0.1 eV too high for each Sn atom, as our fit to measured intermetallics also finds, with a wide scatter. That changes its energy above the hull only where elemental Sn is a competing phase."], "caution": "The crystal's structure or ground state is in some doubt; see the notes after the results.", "structure": {"origin_choice": 2, "cell": {"a": 4.439, "c": 10.545}, "sites": [["Th", "2c", 0.25, 0.25, 0.2394], ["Cu", "2a", 0.75, 0.25, 0], ["Cu", "2c", 0.25, 0.25, 0.6356], ["Sn", "2b", 0.75, 0.25, 0.5], ["Sn", "2c", 0.25, 0.25, 0.872]], "relaxed_in": "r²SCAN", "starting_structure": "a calculated one from the Materials Project"}, "values": {"filled_shells": {"Th 6d": {"electrons_per_atom": 2.9, "centre_eV": -2.85, "lower_mark_eV": -7.4, "upper_mark_eV": -0.8}, "Th 5f": {"electrons_per_atom": 0.5, "centre_eV": -1.76, "lower_mark_eV": -4.8, "upper_mark_eV": -0.3}, "Cu 3d": {"electrons_per_atom": 9.7, "centre_eV": -3.79, "lower_mark_eV": -4.6, "upper_mark_eV": -2.8}, "Sn 5s": {"electrons_per_atom": 1.4, "centre_eV": -8.14, "lower_mark_eV": -10.3, "upper_mark_eV": -3.0}, "Sn 5p": {"electrons_per_atom": 3.0, "centre_eV": -3.48, "lower_mark_eV": -6.6, "upper_mark_eV": -1.1}}, "states_at_the_fermi_level_per_eV_per_atom": 0.22, "mean_states_per_eV_per_atom_in_ranges_from_the_fermi_level": {"−1.5 to 0 eV": 0.36, "−0.3 to 0 eV": 0.18, "0 to 0.3 eV": 0.33, "0 to 1.5 eV": 1.03}, "shares_at_the_fermi_level_percent": {"Sn 5p": 29, "Th 5f": 24, "Th 6d": 24, "Cu 3d": 9, "Sn 5s": 5, "the rest": 10}, "states_at_the_fermi_level_per_eV_per_atom_of_its_element": {"Th 6d": 0.27, "Th 5f": 0.27, "Cu 3d": 0.048, "Sn 5s": 0.03, "Sn 5p": 0.16}}, "ground_state": {"method": "r²SCAN", "program": "our DFT code", "energy_above_hull_meV_per_atom": 12, "magnetic_order": "none"}, "notes_on_the_results": {"notes": ["Within 1.5 eV of the Fermi level the density of states, per eV and atom and averaged over about 0.1 eV, is highest (2.46) at +1.40 eV. Within 1.5 eV of the Fermi level it is lowest (0.15) at −0.10 eV.", "The remaining notes are on the crystal's structure and ground state.", "Learned potentials relaxed some other structures of this formula and put them higher, and DFT didn't calculate them, so one may still be lower."]}, "run_times": {"this_property": ["Our DFT code, r²SCAN single point with density of states (10 atoms, 256 k-points, 1,575-point k-mesh for the density of states): 19 s on 16 vCPUs (AMD EPYC)."]}}